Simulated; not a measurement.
{"formula": "Li4OCl2", "space_group": "I4/mmm", "property": "electric field gradients and quadrupole couplings", "method": {"name": "r²SCAN", "program": "dft", "known_error": "In our tests on 74 crystals, 83 quadrupole couplings of various elements lay typically 10% from the measured ones, and within 25% four times in five, though small ones can be far off."}, "notes": ["The gradients are for atoms at rest. Vzz is the tensor's principal value of largest size. A coupling is the size of eQVzz/h, for the isotope's tabulated quadrupole moment Q (Stone, IAEA, INDC(NDS)-0833, 2021). A site's number counts its element's sites in the structure's order.", "The remaining notes are on the crystal's structure and ground state.", "The gap in r²SCAN is typically 20 to 30% too narrow, by our tests."], "structure": {"cell": {"a": 3.806, "c": 12.747}, "sites": [["Li", "4c", 0, 0.5, 0], ["Li", "4e", 0, 0, 0.1486], ["O", "2a", 0, 0, 0], ["Cl", "4e", 0, 0, 0.3468]], "relaxed_in": "r²SCAN", "starting_structure": "a calculated one, made by putting other elements into a structure from the Materials Project or the Crystallography Open Database and relaxing it with the learned potential PET-OMat"}, "values": {"sites": {"Li1": {"Vzz_1e21_V_per_m2": -0.63, "asymmetry": 0.01, "isotope": "7Li", "quadrupole_coupling_size_MHz": 0.613, "highest_NQR_line_MHz": 0.306}, "Li2": {"Vzz_1e21_V_per_m2": -0.36, "asymmetry": 0.0, "isotope": "7Li", "quadrupole_coupling_size_MHz": 0.349, "highest_NQR_line_MHz": 0.174}, "O": {"Vzz_1e21_V_per_m2": 0.144, "asymmetry": 0.0, "isotope": "17O", "quadrupole_coupling_size_MHz": 0.089, "highest_NQR_line_MHz": 0.027}, "Cl": {"Vzz_1e21_V_per_m2": 0.052, "asymmetry": 0.0, "Vzz_axis": "along c (towards a neighbouring Li)", "isotope": "35Cl", "quadrupole_coupling_size_MHz": 0.102, "highest_NQR_line_MHz": 0.051}}}, "ground_state": {"method": "r²SCAN", "program": "dft", "energy_above_hull_meV_per_atom": 14, "magnetic_order": "none"}, "notes_on_the_results": {"notes": ["By Löwdin's projections, Cl's p orbital along the axis of Vzz holds 1.91 electrons, and the two across it 1.91 each on average. These counts move charge from anions to cations, so they compare only between sites with like neighbours, and to about 0.03 electron. In our tests an imbalance of under 0.2 electron followed the gradient poorly."]}, "run_times": {"this_property": ["r²SCAN single point with electric field gradients (7 atoms, 400 k-points): 5 s on 4 vCPUs (Intel Xeon).", "r²SCAN single point (7 atoms, 400 k-points): 6 s on 4 vCPUs (Intel Xeon).", "Together these used 44 vCPU-seconds."]}}